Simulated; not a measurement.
{"formula": "Hf3FeRu4", "space_group": "P4/mmm", "property": "magnetic ground state among collinear orders", "method": {"name": "r²SCAN", "program": "dft", "known_error": "On metals of V to Ni other than oxides and halides in our tests, it told rightly whether a magnet has a net moment or is an antiferromagnet in 82 of 96, made strong magnets' net moments 14% too large on average, and gave moments to 13 of 22 that have no magnetic order. Its competing phases and elements may have used any of our builds. Put on one zero, their energies agreed within 0.13 meV per atom in nine of ten, but about one magnetic run in fifty ended in another state."}, "notes": ["The moments are spins alone, and a site's is that within a sphere whose radius is about 0.4 of its atom's shortest bond.", "A label such as Ru2 counts that element's sites, in the structure's order.", "The values with spin–orbit coupling rest on a further run, with no atom moved and the spins started along c. All the others leave it out.", "The polarisation is averaged over about 0.1 eV.", "Moments that are too large can reverse the polarisation's sign, as they do in iron.", "r²SCAN puts the magnetic metals Cr, Fe and Co too low in energy beside many of their compounds, so one that has been made can seem unstable, most of all where that element is among its competing phases.", "In our tests r²SCAN made most magnetic metals' net moments too large, a few by over half. A weak moment can be several times too large, and even a large one may not be real."], "caution": "Some of these results are doubtful; see the notes after them.", "values": {"magnetic_order": "ferromagnetic", "kind_of_order_is_decided_in_this_method": false, "net_moment_μB_per_formula_unit": 4.53, "magnetisation_T": 0.41, "site_moments_μB": {"Fe": 3.47, "Ru2": 0.6}, "spin_polarisation_at_fermi_level_percent": 15, "with_spin_orbit": {"sizes_of_spin_moments_μB": {"Fe": 3.46, "Ru": {"from": 0.04, "to": 0.61}}, "net_spin_moment_μB_per_formula_unit": 4.55}, "without_it_on_the_same_k_points": {"sizes_of_spin_moments_μB": {"Fe": 3.47, "Ru": {"from": 0.04, "to": 0.61}}, "net_spin_moment_μB_per_formula_unit": 4.57}, "list_of_orders": [{"order": "parallel spins", "energy_meV_per_magnetic_atom": 0}, {"order": "spins opposed in none of the Fe–Fe pairs at 3.19 Å, none at 4.52 Å and all at 12.54 Å", "energy_meV_per_magnetic_atom": 5.6}, {"order": "spins opposed in 1/4 of the Fe–Fe pairs at 3.19 Å, half at 4.52 Å and none at 12.54 Å", "energy_meV_per_magnetic_atom": 114}, {"order": "spins opposed in half of the Fe–Fe pairs at 3.19 Å, half at 4.52 Å and none at 12.54 Å", "energy_meV_per_magnetic_atom": 160}, {"order": "spins opposed in all of the Fe–Fe pairs at 3.19 Å, none at 4.52 Å and all at 12.54 Å", "energy_meV_per_magnetic_atom": 229}]}, "structure": {"cell": {"a": 3.193, "c": 12.546}, "sites": [["Hf", "1a", 0, 0, 0], ["Hf", "2g", 0, 0, 0.2612], ["Fe", "1b", 0, 0, 0.5], ["Ru", "2h", 0.5, 0.5, 0.1286], ["Ru", "2h", 0.5, 0.5, 0.3861]], "relaxed_in": "r²SCAN", "starting_structure": "a calculated one from the Alexandria database"}, "ground_state": {"method": "r²SCAN", "program": "dft", "energy_above_hull_meV_per_atom": 36}, "notes_on_the_results": {"notes": ["By their coarse meshes of k-points, the list's energies can be several meV off.", "The magnetic order is undecided, since the lowest states are too close to rank with confidence. One of them has opposed spins and no net moment, and the values are for another.", "This is the lowest state found from ten collinear starts. The list's distances and energies, per Fe, are from rougher runs with fewer k-points, on the structure relaxed from parallel spins. With the two compared states relaxed and with the full k-points, the best other state lies 3.1 meV per Fe higher. The list leaves out further states, from +190 up."]}}